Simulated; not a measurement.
{"formula": "PtSnS4", "space_group": "P2/m", "property": "phonon spectrum", "method": {"name": "harmonic phonons by finite displacements in r²SCAN+rVV10", "program": "The DFT code for the forces and phonopy 4.13 for the interpolation, with our own scripts for the force constants and sums", "known_error": "In our tests of r²SCAN on insulators without moments, the highest optical frequency at Γ, without any longitudinal shift, was typically 1.3% from the measured one (91 crystals) and the entropy at 298 K 1.2% (62), with nine in ten within about 6 and 4%, but one soft polar mode was 30% too low."}, "notes": ["The force constants are from frozen waves at 8 distinct wavevectors, on a superlattice that is at least 7 Å across.", "The LO–TO splitting is from Born charges and ε∞ found by perturbation theory with r²SCAN.", "The optical frequencies at Γ are without the shift of the longitudinal modes.", "The sums over the modes are given whether or not the crystal survives to each temperature, and leave out anharmonicity and thermal expansion.", "An instability between the calculated wavevectors could be missed, as could a weak one to a uniform strain.", "The Debye temperature is that of a Debye spectrum with the same mean frequency, and can lie far from the usual one, which rests on the sound waves.", "The dispersion's lines are in the reciprocal axes of the conventional cell, and run from Γ up to the wave that doubles the primitive cell. A point with * is interpolated, which is least sure for the lowest branches, and can make a real mode imaginary. At ζ = 0 the longitudinal modes have their shift for that direction. On a superlattice under 10 Å across, a low mode with * can be off by half or more, as one was in our test of HfVGe.", "Wavevectors q are in the reciprocal axes of the conventional cell.", "The values leave out spin–orbit coupling.", "The remaining notes are on the crystal's structure and ground state.", "The gap in r²SCAN+rVV10 is typically 20 to 30% too narrow, by our tests."], "caution": "Some of these results are doubtful; see the notes after them.", "structure": {"cell": {"a": 6.223, "b": 3.61, "c": 5.586, "beta": 90.84}, "sites": [["Pt", "1a", 0, 0, 0], ["Sn", "1e", 0.5, 0.5, 0], ["S", "2m", 0.3162, 0, 0.2512], ["S", "2n", 0.1447, 0.5, 0.7693]], "relaxed_in": "r²SCAN+rVV10", "starting_structure": "a calculated one from the Open Quantum Materials Database"}, "values": {"has_imaginary_modes": false, "highest_frequency_cm-1": 351, "optical_frequencies_at_gamma_cm-1": [105, 110, 175, 222, 261, 262, 265, 286, 296, 300, 307, 324, 329, 340, 342], "highest_longitudinal_frequency_at_gamma_cm-1": 346, "frequencies_at_zone_boundary_cm-1": {"q = (0, 0, 1/2)": [25, 29, 41, 104, 110, 176, 223, 255, 262, 276, 288, 294, 296, 298, 322, 335, 339, 351], "q = (1/2, 0, 1/2)": [51, 57, 79, 80, 120, 140, 243, 244, 277, 281, 289, 292, 295, 316, 318, 329, 336, 337], "q = (1/2, 0, 0)": [57, 59, 75, 79, 120, 149, 241, 249, 282, 289, 289, 293, 306, 312, 313, 331, 332, 345], "q = (0, 1/2, 0)": [67, 100, 129, 149, 170, 177, 259, 265, 280, 285, 286, 290, 303, 307, 311, 329, 332, 332], "q = (0, 1/2, 1/2)": [75, 101, 134, 149, 166, 176, 259, 267, 285, 292, 293, 295, 297, 308, 310, 328, 332, 337], "q = (1/2, 1/2, 1/2)": [79, 102, 116, 121, 176, 181, 249, 255, 258, 284, 291, 292, 307, 316, 326, 327, 340, 340], "q = (1/2, 1/2, 0)": [80, 107, 118, 123, 178, 183, 242, 255, 269, 280, 289, 290, 308, 317, 322, 325, 338, 346]}, "dispersion_cm-1": {"(ζ, 0, 0)": {"ζ = 0": [0, 0, 0, 105, 110, 192, 222, 262, 265, 286, 286, 296, 300, 311, 324, 330, 342, 345], "ζ = 1/8*": [12, 22, 36, 101, 108, 189, 224, 261, 267, 287, 287, 296, 300, 312, 324, 328, 341, 345], "ζ = 1/4*": [26, 43, 71, 90, 101, 179, 230, 258, 272, 288, 288, 295, 301, 313, 321, 327, 339, 345], "ζ = 3/8*": [41, 61, 75, 91, 102, 162, 237, 253, 279, 288, 289, 293, 304, 313, 315, 329, 335, 345], "ζ = 1/2": [57, 59, 75, 79, 120, 149, 241, 249, 282, 289, 289, 293, 306, 312, 313, 331, 332, 345]}, "(0, ζ, 0)": {"ζ = 0": [0, 0, 0, 105, 121, 175, 222, 261, 265, 279, 286, 300, 307, 315, 324, 329, 340, 342], "ζ = 1/8*": [23, 39, 68, 102, 133, 174, 233, 261, 265, 287, 287, 298, 304, 317, 322, 325, 337, 339], "ζ = 1/4*": [46, 74, 99, 124, 155, 171, 252, 261, 271, 286, 291, 295, 304, 316, 317, 321, 332, 334], "ζ = 3/8*": [62, 95, 112, 159, 161, 171, 259, 264, 282, 284, 285, 287, 306, 310, 313, 326, 331, 332], "ζ = 1/2": [67, 100, 129, 149, 170, 177, 259, 265, 280, 285, 286, 290, 303, 307, 311, 329, 332, 332]}, "(0, 0, ζ)": {"ζ = 0": [0, 0, 0, 107, 110, 175, 222, 261, 262, 265, 286, 296, 300, 308, 324, 332, 341, 342], "ζ = 1/8*": [10, 11, 16, 107, 110, 175, 222, 263, 263, 264, 287, 296, 300, 306, 324, 332, 341, 343], "ζ = 1/4*": [18, 21, 29, 106, 110, 176, 222, 260, 263, 268, 287, 295, 299, 302, 324, 333, 341, 346], "ζ = 3/8*": [23, 27, 38, 105, 110, 176, 223, 256, 262, 273, 287, 294, 298, 299, 323, 334, 340, 349], "ζ = 1/2": [25, 29, 41, 104, 110, 176, 223, 255, 262, 276, 288, 294, 296, 298, 322, 335, 339, 351]}}, "density_of_states": {"bin_width_cm-1": 20, "percent_of_modes": [0, 1, 3, 5, 5, 6, 4, 4, 6, 0, 0, 1, 6, 12, 15, 14, 16, 3]}, "mean_frequency_cm-1": 236, "mean_frequency_by_element_cm-1": {"Pt": 152, "Sn": 146, "S": 279}, "debye_temperature_of_the_mean_frequency_K": 452, "widest_gap_cm-1": 29, "branch_groups": [{"branches": 6, "range_cm-1": [0, 193], "kinetic_energy_percent": {"Sn": 41, "Pt": 39, "S": 20}}, {"branches": 12, "range_cm-1": [222, 351], "kinetic_energy_percent": {"S": 90}}], "zero_point_energy_meV_per_atom": 43.8, "vibrational_free_energy_meV_per_atom": {"50 K": 43, "100 K": 41, "200 K": 28, "298 K": 5, "600 K": -106, "1000 K": -312}, "vibrational_entropy_J_per_K_mol_atoms": {"50 K": 2.4, "100 K": 7.4, "200 K": 18.1, "298 K": 26.5, "600 K": 42.8, "1000 K": 55.3}, "isochoric_heat_capacity_J_per_K_mol_atoms": {"50 K": 4.3, "100 K": 11.1, "200 K": 19.3, "298 K": 22.1, "600 K": 24.2, "1000 K": 24.7}, "isochoric_specific_heat_at_298_K_J_per_g_K": 0.3, "mean_on_site_force_constant_N_per_m": {"Pt": 350, "Sn": 196, "S": 155}, "rms_displacement_along_one_axis_at_298_K_Å": {"Pt": 0.074, "Sn": 0.092, "S": 0.089}, "rms_displacement_along_one_axis_at_0_K_Å": {"Pt": 0.029, "Sn": 0.037, "S": 0.048}, "rms_displacement_by_axis_at_298_K_Å": {"Pt": {"a": 0.062, "b": 0.06, "c": 0.095}, "Sn": {"a": 0.072, "b": 0.071, "c": 0.124}, "S": {"a": 0.082, "b": 0.081, "c": 0.103}}}, "ground_state": {"method": "r²SCAN+rVV10", "program": "dft", "energy_above_hull_meV_per_atom": 7, "magnetic_order": "none"}, "notes_on_the_results": {"notes": ["The zone's boundary is listed only where a wave doubles the cell. The softest mode there has 44% of its kinetic energy on Pt, 29% on Sn and 27% on S, and moves the atoms mostly along b.", "The displacements are rough, since they rest on long waves that slide layers, chains or molecules past one another.", "The remaining notes are on the crystal's structure and ground state.", "The crystal's relaxation moved far from the starting structure."]}, "run_times": {"this_property": ["r²SCAN+rVV10 single point, 17 runs (6 atoms, 192 k-points): 10 to 18 s each on 4 vCPUs (AMD EPYC), summing to 4.2 min.", "r²SCAN+rVV10 single point, 42 runs (12 atoms, 96 k-points): 9 to 15 s each on 16 vCPUs (AMD EPYC), summing to 7.8 min.", "r²SCAN DFPT permittivity and Born charges with their ground state (6 atoms, 120 k-points, 550-point k-mesh for the density and further k-points of its own for the field's response): 44 s on 16 vCPUs (AMD EPYC).", "phonopy, phonon spectrum and thermal properties from given force constants (6 atoms): 2 s on 4 vCPUs (Intel Xeon).", "phonopy, phonon density of states from given force constants (6 atoms): 2 s on 4 vCPUs (Intel Xeon).", "phonopy, phonon dispersion from given force constants (6 atoms): 1 s on 4 vCPUs (Intel Xeon).", "Together these used 2.6 vCPU-hours."]}}